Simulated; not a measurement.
{"material": "amorphous Ge₅Te₇₆Se₁₉", "nominal_atomic_percent": {"Ge": 5.0, "Se": 19.0, "Te": 76.0}, "how_its_cells_were_made": "A learned potential (a NEP) cooled 6 melts of about 100 atoms (starting temperature 1200 K) at 0.7 K/ps, under 0.3 GPa, and another, PET-MAD, annealed them. VASP, in r²SCAN+rVV10 without spin, then relaxed each glass's atoms and volume at 0 K. The melts were cooled under a load, which was chosen to bring six trial glasses near their measured densities. So fast a quench leaves more disorder than a real glass has, and the composition may really crystallise or unmix.", "cell": "Number 5 of 6. One cell's values scatter about the glass's.", "atoms_in_the_cell": {"Ge": 5, "Se": 19, "Te": 76}, "structure": {"method": "A learned potential's quench, last relaxed in r²SCAN+rVV10 by our DFT code.", "cubic_cell_side_angstrom": 15.162, "positions_angstrom": {"Ge": [[8.34, 1.6, 12.57], [14.0, 6.28, 3.69], [5.55, 2.97, 12.05], [8.49, 4.23, 4.24], [12.48, 4.52, 1.56]], "Se": [[9.65, 2.31, 10.67], [12.67, 6.91, 1.81], [6.95, 6.75, 14.47], [8.78, 6.11, 11.62], [1.19, 6.83, 3.37], [0.79, 6.6, 12.67], [10.62, 7.86, 8.6], [10.36, 3.55, 1.25], [5.62, 4.63, 10.34], [3.77, 9.38, 2.99], [15.11, 3.67, 6.61], [6.3, 0.72, 11.6], [9.59, 6.28, 4.23], [13.55, 3.95, 3.62], [0.08, 9.59, 3.23], [13.74, 12.68, 1.08], [7.28, 3.42, 13.68], [5.59, 5.4, 6.65], [7.97, 12.94, 7.19]], "Te": [[0.39, 8.79, 8.87], [14.88, 13.41, 3.58], [12.94, 0.3, 3.51], [3.38, 5.63, 11.15], [7.34, 14.52, 9.12], [1.59, 10.15, 14.72], [13.68, 10.11, 1.26], [13.15, 0.4, 11.93], [0.36, 1.99, 0.66], [8.52, 6.71, 1.71], [2.27, 10.79, 8.55], [10.76, 11.71, 11.18], [0.38, 13.46, 9.61], [4.16, 14.21, 6.02], [4.13, 14.32, 8.78], [5.67, 1.85, 3.46], [3.73, 2.33, 6.25], [12.88, 12.78, 8.04], [3.01, 2.72, 12.66], [2.81, 9.97, 5.33], [5.06, 11.52, 6.01], [5.67, 7.06, 4.82], [11.21, 9.83, 2.9], [14.67, 4.11, 10.61], [1.09, 7.47, 15.05], [9.46, 10.44, 0.56], [11.9, 8.08, 13.55], [6.13, 13.92, 0.56], [8.54, 14.59, 5.28], [11.72, 11.78, 13.74], [10.19, 2.29, 3.63], [10.88, 11.11, 6.54], [2.97, 4.07, 0.76], [12.81, 6.08, 9.65], [7.53, 9.76, 13.4], [6.71, 4.35, 2.35], [10.7, 5.66, 13.5], [3.41, 11.79, 2.17], [7.48, 9.25, 2.26], [9.63, 14.85, 13.81], [13.2, 7.23, 5.98], [4.27, 8.94, 11.49], [13.01, 0.25, 6.77], [5.86, 12.69, 3.17], [3.93, 8.39, 8.48], [7.37, 9.01, 5.84], [11.64, 4.24, 7.74], [0.56, 14.67, 6.22], [14.12, 8.3, 11.65], [9.25, 8.42, 10.95], [9.92, 1.41, 6.63], [9.29, 5.71, 7.94], [10.13, 14.94, 10.32], [0.07, 1.08, 10.12], [14.03, 4.16, 14.6], [6.64, 8.8, 8.51], [3.03, 1.89, 8.87], [8.42, 0.23, 1.09], [7.5, 3.38, 6.55], [13.13, 0.51, 0.72], [0.7, 11.96, 12.01], [13.45, 9.92, 5.25], [7.32, 12.02, 11.8], [4.52, 9.97, 14.23], [4.71, 11.6, 10.74], [12.21, 2.92, 12.56], [1.13, 13.89, 13.93], [2.67, 4.71, 3.46], [4.44, 1.26, 1.02], [4.56, 7.19, 15.09], [1.12, 2.17, 5.01], [10.32, 12.25, 4.05], [1.69, 4.73, 8.89], [2.16, 15.03, 2.23], [3.51, 15.02, 13.09], [12.78, 10.29, 9.71]]}}, "density": {"method": "The volume that VASP's r²SCAN+rVV10 gave after the learned potential's quench.", "known_error": "It was about 4% under the measured density in 32 chalcogenide glasses and films.", "g_per_cm3": 5.51}, "thermal_conductivity": {"method": "Calculated by the harmonic theory of Allen and Feldman, in r²SCAN+rVV10 without spin, by our plane-wave PAW DFT code. That relaxed the cell's atoms again at its volume, to 0.003 eV/Å, and found its force constants by perturbation theory, at 300 eV and Γ. They were interpolated to 4×4×4 wavevectors. The long-ranged forces of the Born charges are left out in this cell, where the filled and empty levels at that k-point, which may be a defect's, lie within 0.5 eV, and the levels there are smeared by 0.05 eV. A mode's diffusivity sums its couplings to the others by the heat flux, and we gave that sum's delta function a Gaussian's standard deviation of 0.27 meV, which is four spacings of the lower half of the modes. The modes have Bose–Einstein statistics, and the structure is frozen at every temperature. Anharmonicity, the long free paths of sound waves, any electrons' heat and a film's interfaces are left out.", "known_error": "It usually reads low, and it failed its check on changes. For about 35 chalcogenide glasses and films at room temperature, it gave a median of about 0.75 of the measured value, and 0.6 to 1.15 for eight in ten. Most bulk selenides read about 0.7, as did Ge₂Sb₂Te₅, the best-measured film, while one laboratory's films and two Te-rich glasses mostly read high. It followed the changes among bulk Ge–Ga–Se glasses, but among like tellurides it did worse than assuming none. Other temperatures are unchecked, and many such glasses soften or crystallise below 600 K.", "cautions": ["Some of these results are doubtful; see the notes after them."], "at_300_k_w_per_m_k": 0.142, "along_x_y_and_z_at_300_k_w_per_m_k": [0.136, 0.152, 0.138], "by_temperature_w_per_m_k": {"100 K": 0.134, "150 K": 0.139, "200 K": 0.141, "250 K": 0.141, "300 K": 0.142, "400 K": 0.142, "500 K": 0.142, "600 K": 0.143}, "notes_on_the_results": {"cautions": ["In this cell, some interpolated modes away from Γ are imaginary, and are left out."]}}, "run_times": ["r²SCAN+rVV10 relaxation, perturbation theory and Allen–Feldman sums in our DFT code (100 atoms): 3,209 s on 16 vCPUs (AMD EPYC)."]}